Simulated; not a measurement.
{"formula": "CaTiO3", "space_group": "Pm-3m", "property": "core-level binding energy in X-ray photoemission", "of": {"line": "O 1s"}, "method": {"name": "HSE06 without the valence electrons' spin–orbit coupling, with a core electron taken out of one atom in a supercell of 80 atoms, and the valence electrons relaxed (ΔSCF)", "program": "dft", "known_error": "In our tests without moments, this calculation in HSE06 missed 25 measured lines of B to Ti by 0.45 eV on average, mostly on the low side."}, "notes": ["The hole leaves the supercell charged. The DFT code adds 0.38 eV for its periodic images, with the electrons' permittivity of 5.6 that it gives in r²SCAN.", "Counted from the valence band's top, an energy tells as much of that top as of the atom's charge, and a spectrum that is counted from the Fermi level would lie higher.", "The energies are the calculation's own, with no measured line to set their scale. In the supercell, the DFT code's search for a lower state of the electrons was off. Satellites, vibrations and surfaces are left out.", "The remaining notes are on the crystal's structure and ground state.", "The gap in r²SCAN is typically 20 to 30% too narrow, by our tests."], "values": {"binding_energy_from_the_valence_band_top_eV": 526.54, "counted_from": "the valence band's top"}, "structure": {"cell": {"a": 3.852}, "sites": [["Ca", "1a", 0, 0, 0], ["Ti", "1b", 0.5, 0.5, 0.5], ["O", "3c", 0, 0.5, 0.5]], "relaxed_in": "r²SCAN", "starting_structure": "a calculated one from the Materials Project"}, "ground_state": {"method": "r²SCAN", "program": "dft", "energy_above_hull_meV_per_atom": 66, "magnetic_order": "none"}, "notes_on_the_results": {"notes": ["The same calculation in plain r²SCAN gives 527.87 eV. Part of that difference is the core's own, and alike in all of the element's crystals.", "The remaining notes are on the crystal's structure and ground state.", "The crystal lies 66 meV per atom above another structure of this formula, a measured one (COD 1567488) in space group Pnma."]}, "run_times": {"this_property": ["HSE06 single point (5 atoms, 128 k-points): 5 s on 16 vCPUs (AMD EPYC).", "r²SCAN DFPT permittivity and Born charges with their ground state (5 atoms, 500 k-points, 500-point k-mesh for the density and further k-points of its own for the field's response): 9 s on 4 vCPUs (AMD EPYC).", "pydefect, image-charge correction: 3 s on 4 vCPUs (Intel Xeon).", "HSE06 ΔSCF core-level binding energy from a ground state and a spin-polarised core-hole run (80 atoms, 2×2×2 k-mesh): 12 min on 32 vCPUs (Intel Xeon).", "r²SCAN single point (5 atoms, 128 k-points): 2 s on 4 vCPUs (AMD EPYC).", "r²SCAN ΔSCF core-level binding energy from a ground state and a spin-polarised core-hole run (80 atoms, 2×2×2 k-mesh): 79 s on 16 vCPUs (AMD EPYC).", "Together these used 6.8 vCPU-hours."]}}